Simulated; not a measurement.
{"formula": "Fe2Ni9Sn", "space_group": "P4/mmm", "property": "magnetic moments under pressure", "method": {"name": "r²SCAN, from cells of slightly less and more volume with the shape and atoms relaxed, at 0 K", "program": "dft", "known_error": "In our tests of r²SCAN on three strongly magnetic metals, the net moment's fall with pressure was within 12% of the measured one in two of them, but three times too small in YFe₂, and in 29 crystals whose d ln m/d ln V was 1 or more, another meta-GGA found no magnetic order in half, and typically differed by a factor of two in the rest."}, "notes": ["The values leave out spin–orbit coupling.", "The remaining notes are on the crystal's structure and ground state.", "r²SCAN puts the magnetic metals Cr, Fe and Co too low in energy beside many of their compounds, so one that has been made can seem unstable, most of all where that element is among its competing phases.", "r²SCAN can give a metal moments that are too large, or that the real one lacks, and can choose the wrong order."], "caution": "The crystal's structure or ground state is in some doubt; see the notes after the results.", "structure": {"cell": {"a": 3.587, "c": 10.673}, "sites": [["Fe", "2g", 0, 0, 0.3394], ["Ni", "1c", 0.5, 0.5, 0], ["Ni", "2e", 0, 0.5, 0.5], ["Ni", "2h", 0.5, 0.5, 0.3389], ["Ni", "4i", 0, 0.5, 0.1811], ["Sn", "1a", 0, 0, 0]], "relaxed_in": "r²SCAN", "starting_structure": "a calculated one from the Alexandria database"}, "values": {"log_moment_slope_with_log_volume": 0.5, "hydrostatic_bulk_modulus_GPa": 200}, "ground_state": {"method": "r²SCAN", "program": "dft", "energy_above_hull_meV_per_atom": 18, "magnetic_order": "ferromagnetic", "kind_of_order_is_decided_in_this_method": false}, "notes_on_the_results": {"notes": ["With 2% less and more volume (steps of 0.02 in ln V), and the shape and atoms relaxed, in the same magnetic order, the pressure changes by +4.19 and −3.80 GPa, which is a bulk modulus of 200 GPa. Each 1% of volume changes a by 0.34% and c by 0.33%.", "The integral of the spin density's size, which is 1.14 μB per atom, changes by −0.99% when squeezed and by +1.01% when stretched, so d ln m/d ln V is 0.50. The net moment changes by −0.079 and +0.082 μB per formula unit.", "The remaining notes are on the crystal's structure and ground state.", "The magnetic order is undecided, since the lowest states are too close to rank with confidence."]}, "run_times": {"this_property": ["r²SCAN relaxation in a fixed cell, 5 runs (12 atoms, 600 k-points, spin-polarised): from 17 s to 56 s (both of those: 3 steps) on 16 vCPUs, summing to 2.9 min."]}}